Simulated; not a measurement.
{"formula": "C5H12Br3Cu2N", "space_group": "P-1", "property": "orbital make-up of the electronic states", "method": {"name": "r²SCAN+rVV10, with Löwdin's projections of the states", "program": "our DFT code", "known_error": "In our tests on 61 crystals, our DFT code and VASP agreed within 0.05 eV on a centre and 1 point on a share nine times in ten, but another choice of orbitals often changes a share by 10 to 60% of itself, and typically moves a centre by 0.1 eV, or by 0.3 for an early metal's d and 0.7 for a metal's p."}, "notes": ["Our DFT code projects the states on free atoms' orbitals, made orthogonal by Löwdin's method, and our own script averages over energy, so counts and shares are approximate.", "A shell's centre is the mean energy of the middle 80% of its filled states, over all its element's atoms, and its marks are the means around their 10% and 90% points. Its count includes its share of the bonds, so a formally empty shell has one too.", "Energies are from the valence-band top, and states are counted down to −12 eV. A shell may have gaps between its marks, so its centre is a mean and needn't be a level. Weight in a distant band can pull a mark far out, and the centre too.", "The shares of the highest filled and the lowest empty state are means over any states that are degenerate with them. Those within 0.3 eV can differ, since a flatter band nearby can outweigh that state.", "These states are calculated without spin–orbit coupling, which would split Br 4p.", "The remaining notes are on the crystal's structure and ground state.", "r²SCAN binds monovalent Cu in halides too weakly against divalent Cu and the metal, by 0.3 to 0.5 eV for each Cu atom in our tests against measurement. So it makes the real CuCl, CuBr and CuI unstable, and halides with less Cu too stable.", "r²SCAN+rVV10 puts Cu's and Ag's filled d levels too high, so such a compound's gap is typically 0.6 to 1.1 eV too narrow, and can close."], "caution": "Some of these results are doubtful; see the notes after them.", "values": {"filled_shells": {"N 2p": {"electrons_per_atom": 3.1, "centre_eV": -8.81, "lower_mark_eV": -11.2, "upper_mark_eV": -5.3}, "H 1s": {"electrons_per_atom": 0.6, "centre_eV": -6.32, "lower_mark_eV": -10.1, "upper_mark_eV": -3.9}, "Cu 3d": {"electrons_per_atom": 9.9, "centre_eV": -1.02, "lower_mark_eV": -2.9, "upper_mark_eV": -0.2}, "C 2p": {"electrons_per_atom": 2.9, "centre_eV": -6.06, "lower_mark_eV": -9.2, "upper_mark_eV": -3.8}, "Br 4p": {"electrons_per_atom": 5.6, "centre_eV": -3.47, "lower_mark_eV": -5.0, "upper_mark_eV": -1.0}}, "shares_within_0.3_eV_of_the_valence_band_top_percent": {"Cu 3d": 73, "Br 4p": 25, "the rest": 2}, "shares_within_0.3_eV_of_the_conduction_band_bottom_percent": {"Br 4p": 20, "H 1s": 7, "Cu 3d": 3, "C 2p": 2, "N 2p": 1, "the rest": 67}, "shares_of_the_highest_filled_state_percent": {"Cu 3d": 67, "Br 4p": 32, "the rest": 1}, "shares_of_the_lowest_empty_state_percent": {"Br 4p": 18, "H 1s": 10, "Cu 3d": 3, "C 2p": 2, "N 2p": 1, "the rest": 66}}, "structure": {"cell": {"a": 6.245, "b": 8.168, "c": 10.488, "alpha": 74.66, "beta": 88.91, "gamma": 84.34}, "sites": [["N", "2i", 0.1877, 0.271, 0.2285], ["H", "2i", 0.0456, 0.1702, 0.5529], ["H", "2i", 0.0556, 0.8654, 0.6682], ["H", "2i", 0.0714, 0.647, 0.6685], ["H", "2i", 0.1035, 0.3075, 0.1405], ["H", "2i", 0.1971, 0.4508, 0.473], ["H", "2i", 0.2627, 0.071, 0.4819], ["H", "2i", 0.2292, 0.5249, 0.2173], ["H", "2i", 0.2762, 0.1575, 0.2279], ["H", "2i", 0.3887, 0.2983, 0.5711], ["H", "2i", 0.4387, 0.4164, 0.1462], ["H", "2i", 0.4353, 0.7541, 0.6307], ["H", "2i", 0.4481, 0.5346, 0.6404], ["Cu", "2i", -0.0287, 0.881, 0.1073], ["Cu", "2i", 0.4479, 0.1277, 0.9002], ["C", "2i", 0.0366, 0.2366, 0.3429], ["C", "2i", 0.1609, 0.1913, 0.472], ["C", "2i", 0.2999, 0.3323, 0.4778], ["C", "2i", 0.3327, 0.4058, 0.231], ["C", "2i", 0.4541, 0.3613, 0.3612], ["Br", "2i", 0.1962, 0.3739, 0.8962], ["Br", "2i", 0.2759, 0.8637, 0.9116], ["Br", "2i", 0.266, 0.8506, 0.2644]], "relaxed_in": "r²SCAN+rVV10", "starting_structure": "a measured one from the Crystallography Open Database"}, "ground_state": {"method": "r²SCAN+rVV10", "program": "our DFT code", "energy_above_hull_meV_per_atom": 60, "magnetic_order": "none"}, "notes_on_the_results": {"notes": ["What a shell has below the lowest energy that is counted, as in the 2s bands of N, O and F, is left out, so its count can be short. That limit may run through a band here, so the marks and centres of N 2p and H 1s may depend on it.", "The rest of the states lies in shells that aren't named, such as most elements' outer s, or in no orbital, as between the atoms. At the conduction-band bottom it is so large that the named shells are a poor description. Most metals' empty p shells aren't projected on, so their neighbours' counts and shares take in part of that weight."]}, "run_times": {"this_property": ["Our DFT code, r²SCAN+rVV10 single point with density of states (46 atoms, 48 k-points, 378-point k-mesh for the density of states): 1.8 min on 16 vCPUs (AMD EPYC)."]}}